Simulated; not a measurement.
{"formula": "C14H13BrF4N2O", "space_group": "P-1", "property": "band gap", "method": {"name": "HSE06, without phonons or spin–orbit coupling, but for the values that name the coupling", "program": "dft", "known_error": "In our tests on crystals of molecules or rare-gas atoms, HSE06's gap was 2 to 4.6 eV narrower than our G₀W₀'s and 3.8 narrower than one measured band gap, though 0.3 above one edge of absorption."}, "notes": ["Coordinates of k are in the reciprocal axes of the conventional cell."], "values": {"band_gap_eV": 4.08, "gap_type": "indirect, but nearly direct", "valence_top_at": "zone-boundary point k = (0.5, 0.5, 0)", "conduction_bottom_at": "zone-boundary point k = (0.5, 0, 0.5)", "least_direct_gap_eV": 4.09, "least_direct_gap_at": "zone-boundary point k = (0.5, 0, 0.5)", "band_gap_with_spin_orbit_eV": 4.07}, "structure": {"cell": {"a": 4.481, "b": 11.971, "c": 13.24, "alpha": 81.87, "beta": 82.57, "gamma": 88.81}, "sites": [["C", "2i", 0.0404, 0.3647, 0.2673], ["C", "2i", 0.0524, 0.656, 0.824], ["C", "2i", 0.0685, 0.697, 0.6378], ["C", "2i", 0.1144, 0.0794, 0.636], ["C", "2i", 0.09, 0.9669, 0.1386], ["C", "2i", 0.1077, 0.8468, 0.3111], ["C", "2i", 0.2126, 0.8707, 0.2057], ["C", "2i", 0.2396, 0.3549, 0.8343], ["C", "2i", 0.2586, 0.7408, 0.8254], ["C", "2i", 0.2776, 0.7811, 0.6404], ["C", "2i", 0.3701, 0.8021, 0.7317], ["C", "2i", 0.4211, 0.6901, 0.3238], ["C", "2i", 0.4775, 0.4087, 0.607], ["C", "2i", 0.4701, 0.2841, 0.7808], ["H", "2i", -0.0197, 1.0047, 0.3605], ["H", "2i", 0.0504, 0.3757, 0.7908], ["H", "2i", 0.1326, 0.0548, 0.8787], ["H", "2i", 0.0643, 0.0429, 0.1755], ["H", "2i", 0.079, 0.7155, 0.4847], ["H", "2i", 0.1739, 0.1144, 0.5558], ["H", "2i", 0.1552, 0.3108, 0.9098], ["H", "2i", 0.2375, 0.9851, 0.0663], ["H", "2i", 0.2979, 0.456, 0.6453], ["H", "2i", 0.3192, 0.0685, 0.6731], ["H", "2i", 0.3384, 0.4346, 0.845], ["H", "2i", 0.3343, 0.5339, 0.4211], ["H", "2i", 0.3989, 0.3804, 0.5402], ["O", "2i", 0.0322, 0.3257, 0.4471], ["N", "2i", 0.2126, 0.7566, 0.3672], ["N", "2i", 0.4224, 0.8055, 0.1624], ["Br", "2i", 0.3704, 0.774, 0.9499], ["F", "2i", 0.0596, 0.4078, 0.0891], ["F", "2i", 0.2429, 0.4463, 0.2648], ["F", "2i", 0.3865, 0.8448, 0.5521], ["F", "2i", 0.4294, 0.1154, 0.2723]], "relaxed_in": "r²SCAN+rVV10", "starting_structure": "a measured one from the Crystallography Open Database"}, "ground_state": {"method": "r²SCAN+rVV10", "program": "dft", "energy_above_hull_meV_per_atom": 331, "band_gap_eV": 3.11, "magnetic_order": "none"}, "notes_on_the_results": {"notes": ["The gap with spin–orbit coupling is HSE06's, less the 0.01 eV that the coupling takes from the gap in r²SCAN on this structure."]}, "run_times": {"this_property": ["HSE06 single point with band energies (70 atoms, 10 k-points, bands at 6 k-points): 26 s on 32 vCPUs (Intel Xeon).", "r²SCAN single point, 2 runs (70 atoms): 12 s (16 k-points) and 18 s (72 k-points) on 16 vCPUs.", "r²SCAN single point with band energies, 2 runs (70 atoms, 16 k-points): 17 s (bands at 45 k-points) and 39 s (bands at 96 k-points) on 16 vCPUs.", "r²SCAN+SOC single point with band energies (70 atoms, 16 k-points, with a search for the band edges over many further k-points): 45 s on 16 vCPUs (AMD EPYC).", "Together these used 49 vCPU-minutes.", "Of these, the runs added for a study of the band edges with spin–orbit coupling (methods run: r²SCAN, r²SCAN+SOC) used 35 vCPU-minutes.", "A calculation may also rest on runs that weren't added for it."]}}